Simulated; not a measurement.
{"material": "amorphous SiO₂/largely crystalline HfO₂ with an oxide layer of 50% Mo and 50% Y", "family": "dipole layers between amorphous silica and largely crystalline hafnia", "design": {"dopant": "Y", "codopant": "Mo", "share": 50}, "added_cations_1e14_per_cm2": {"Mo": 3.63, "Y": 3.63}, "method": "Learned potentials made this structure. NEP89 quenched the two films, and PET-MAD relaxed them, and then, with every mass set to 25 u, melted the middle of the stack at 5000 K, held it at 3200 K for 4.5 ps, cooled it to 1400 K in 9 ps and then to 100 K, and relaxed it. r²SCAN at 500 eV (PAW, Γ point, dipole correction) then relaxed it for up to 12 steps, towards 0.12 eV/Å. Atoms tagged 0 stayed where the potentials put them, and those tagged 2 moved as one body. The undoped stacks' and crystalline oxides' values were calculated beforehand in the DFT code, with the same PAW files. A threshold shift is the vacuum step of a blank, which is the same stack with a layer of HfO₂, less this stack's.", "check_against_measurements": "This method missed its check: for six elements, differences between mean shifts were 0.32 V off, where 0.25 was allowed and predicting no change gives 0.44. That supports a large change's direction, and not its size. The other quantities are unchecked. No measured shift was compared for Mo. Measured with Y alone, in other stacks: −0.14 V for 0.1 nm of its oxide, and −0.22 V for 0.7 nm (Zheng et al., IEEE Transactions on Electron Devices, 2022).", "limits": "There is no silicon channel, gate metal or fixed charge, and the layer was put at the interface by hand. The potentials have no explicit long-range electrostatics. PET-MAD's energies favour large dipoles more than r²SCAN's do, so it probably exaggerates differences between layers. The slab's free faces can set its gap. The melt's height is fixed by an assumed volume for each oxide, which the added thickness mostly repeats.", "note": "This is one small glass. Its step scatters from glass to glass by 0.6 to 1.2 V, depending on the layer, so only the mean of many is a prediction. A state's shares are as the DFT code divides it among the atoms, and another division would give other shares.", "zero_of_the_shifts": "The blank only adds HfO₂ to HfO₂, which should shift nothing, yet its vacuum step lies 0.26 ± 0.05 V from that of the stack with no layer, for an unknown cause. So the zero of these shifts is unsure by about that much, and those from the blank were mostly more negative than the measured ones. This layer's mean shift is negative from the blank and positive from the stack with no layer, so the calculation doesn't show which way it moves a threshold.", "threshold_shift_of_all_cells_V": {"mean": -0.226, "standard_error": 0.074, "cells": 128, "mean_from_the_stack_with_no_layer": 0.039}, "r2SCAN": {"vacuum_step_hafnia_less_silica_eV": -1.65, "slab_gap_eV": 2.18, "highest_filled_state_shares": {"O": 0.95, "Si": 0.04, "Hf": 0.0, "Mo": 0.0, "Y": 0.01}, "lowest_empty_state_shares": {"O": 0.39, "Si": 0.0, "Hf": 0.02, "Mo": 0.58, "Y": 0.02}, "threshold_shift_V": -0.353, "largest_force_left_eV_per_angstrom": 0.092, "dopants": {"Mo": {"effective_coordination_number": 4.67, "oxygen_bond_angstrom": 1.833, "share_of_its_oxygens_on_Si": 0.06, "share_of_its_oxygens_on_Hf": 0.5}, "Y": {"effective_coordination_number": 5.12, "oxygen_bond_angstrom": 2.269, "share_of_its_oxygens_on_Si": 0.53, "share_of_its_oxygens_on_Hf": 0.18}}, "Si_O_Si_bridges": 43, "oxygens_on_one_Si": 10, "O_O_bonds": 0}, "structure_from_the_learned_potentials": {"cell_angstrom": [10.5, 10.5, 31.0], "elements": "O O Si O Si Si Si O O O O Si O O O O O O O Si O Si O Si O Si Si O O Si O Si O O O O O Si O O Si O Si Si O O Si O O O O Si Si O O O Si O Si O O O O O O O O Si O Si Si O Hf O O Hf O Hf O O Hf O Hf O O O O O Hf Hf O O Hf O O O O Hf O O Hf O O O O O O O Hf Hf O O O O Hf O Hf O Hf Hf O O Hf Hf Hf O O Hf O O Hf O Hf O O O O Hf O Hf O O O O O Mo O O O O O O O O O Mo O Y O O Y Mo Y O O O Mo O O Y", "tags": "01110001101101101001010101101101101111000100010111111011000110001001110122111111122221211221121121211211112212212122222112221121222221112211212111111111111111111111111111", "positions_angstrom": [[1.367, 3.552, 9.407], [1.729, 5.543, 11.007], [6.738, 5.08, 9.91], [5.486, 4.052, 12.9], [2.68, 0.043, 7.612], [1.785, 3.06, 7.911], [7.221, 2.867, 6.296], [4.427, 1.676, 12.73], [8.969, 9.667, 11.324], [1.906, 1.447, 7.844], [6.823, 8.331, 11.576], [5.445, 7.42, 11.608], [5.672, 4.278, 8.999], [8.718, 1.932, 15.585], [5.299, 7.108, 13.17], [3.459, 10.0, 8.958], [8.685, 6.014, 15.703], [0.466, 3.497, 6.986], [2.461, 7.602, 8.938], [1.276, 3.883, 13.494], [6.526, 1.433, 5.895], [0.347, 9.52, 14.092], [8.234, 2.994, 7.648], [7.396, 9.748, 10.999], [9.153, 5.465, 6.918], [7.094, 4.286, 12.569], [7.473, 2.53, 14.724], [6.089, 9.77, 7.129], [6.627, 0.387, 11.882], [5.596, 0.629, 13.186], [8.081, 5.749, 9.236], [10.458, 9.034, 11.25], [0.973, 3.274, 12.018], [5.876, 3.805, 6.509], [0.247, 0.492, 14.797], [0.067, 7.438, 11.619], [5.786, 6.136, 10.698], [1.907, 3.95, 10.85], [10.291, 7.312, 8.231], [7.688, 7.738, 7.706], [4.943, 3.433, 7.82], [8.785, 0.25, 17.99], [8.811, 6.591, 8.039], [9.366, 3.856, 6.766], [3.839, 0.305, 6.464], [4.129, 8.256, 11.052], [5.399, 0.698, 6.861], [3.457, 3.527, 11.132], [0.73, 5.461, 13.475], [7.628, 5.706, 13.057], [1.524, 8.735, 14.886], [1.276, 6.505, 12.228], [7.816, 4.919, 16.538], [5.242, 8.067, 8.919], [7.322, 4.037, 10.991], [0.489, 3.125, 14.679], [3.756, 8.474, 9.49], [8.5, 3.417, 5.376], [6.584, 8.789, 8.296], [4.98, 9.776, 13.739], [2.46, 7.295, 12.872], [1.533, 9.385, 7.316], [3.312, 3.668, 7.609], [7.314, 9.8, 9.345], [6.402, 1.37, 14.43], [0.505, 9.265, 9.708], [5.182, 1.82, 8.051], [10.33, 1.873, 15.484], [7.96, 3.114, 13.31], [4.105, 3.258, 12.618], [1.046, 8.33, 8.494], [0.689, 9.783, 12.508], [8.415, 9.65, 24.089], [4.917, 0.585, 25.616], [7.317, 8.816, 17.051], [10.117, 2.668, 21.583], [2.878, 1.399, 19.738], [2.962, 7.883, 21.535], [8.545, 4.226, 21.879], [2.922, 9.181, 19.955], [1.371, 5.281, 20.294], [10.163, 5.518, 23.808], [1.411, 4.399, 24.093], [3.165, 0.262, 23.805], [3.164, 5.509, 23.798], [2.581, 6.041, 15.576], [10.165, 0.267, 23.797], [4.9, 4.153, 21.919], [9.099, 2.269, 18.526], [6.665, 6.985, 25.19], [1.413, 0.584, 25.618], [10.285, 6.473, 19.935], [6.777, 3.202, 21.447], [1.411, 3.026, 25.568], [0.274, 2.066, 17.044], [8.242, 6.816, 21.372], [4.91, 3.027, 25.571], [8.546, 5.438, 19.786], [3.163, 2.983, 23.611], [1.431, 5.055, 18.032], [6.533, 7.966, 21.343], [8.412, 5.838, 25.624], [5.362, 9.564, 21.862], [1.482, 1.593, 21.821], [1.323, 9.329, 21.949], [7.473, 2.039, 19.678], [10.164, 8.24, 23.611], [6.664, 8.239, 23.607], [4.712, 5.478, 20.22], [10.165, 6.988, 25.196], [4.914, 5.836, 25.613], [4.267, 5.634, 18.009], [10.165, 2.991, 23.61], [4.798, 6.874, 21.762], [3.165, 6.982, 25.186], [3.164, 8.235, 23.602], [10.166, 1.734, 25.191], [6.666, 0.266, 23.8], [6.665, 1.732, 25.195], [3.361, 2.549, 21.4], [2.058, 7.746, 17.373], [8.416, 0.584, 25.617], [1.414, 9.649, 24.089], [3.165, 1.732, 25.196], [10.008, 7.873, 21.533], [1.248, 4.117, 21.916], [8.414, 8.279, 25.563], [1.335, 0.145, 20.376], [4.914, 8.277, 25.56], [8.416, 3.026, 25.565], [4.914, 4.394, 24.092], [6.665, 5.514, 23.801], [8.415, 4.401, 24.095], [8.278, 1.656, 21.972], [10.039, 9.15, 19.919], [1.413, 10.27, 18.317], [1.417, 8.278, 25.562], [4.916, 9.648, 24.089], [5.329, 1.696, 21.325], [6.965, 0.34, 21.141], [1.416, 5.837, 25.619], [10.004, 3.846, 19.821], [6.659, 2.987, 23.614], [1.289, 6.796, 21.845], [2.938, 6.534, 20.022], [6.234, 7.508, 17.589], [3.164, 4.008, 20.026], [7.023, 3.789, 15.663], [10.255, 1.378, 19.929], [4.643, 8.49, 17.966], [8.157, 7.184, 18.61], [6.631, 4.652, 20.03], [3.259, 3.409, 16.622], [6.635, 5.697, 17.333], [8.623, 4.213, 17.787], [8.898, 9.032, 18.423], [7.2, 9.386, 19.776], [0.311, 7.025, 15.631], [8.286, 9.365, 22.022], [5.604, 7.423, 15.849], [3.727, 8.115, 14.358], [2.91, 5.092, 17.045], [7.38, 7.402, 14.167], [2.905, 3.745, 13.66], [10.003, 8.444, 17.219], [3.381, 10.37, 16.802], [2.897, 9.108, 18.013], [5.854, 7.093, 19.528], [9.57, 8.483, 14.322], [2.39, 1.661, 17.632]]}, "structure_after_r2SCAN": {"cell_angstrom": [10.5, 10.5, 31.0], "elements": "O O Si O Si Si Si O O O O Si O O O O O O O Si O Si O Si O Si Si O O Si O Si O O O O O Si O O Si O Si Si O O Si O O O O Si Si O O O Si O Si O O O O O O O O Si O Si Si O Hf O O Hf O Hf O O Hf O Hf O O O O O Hf Hf O O Hf O O O O Hf O O Hf O O O O O O O Hf Hf O O O O Hf O Hf O Hf Hf O O Hf Hf Hf O O Hf O O Hf O Hf O O O O Hf O Hf O O O O O Mo O O O O O O O O O Mo O Y O O Y Mo Y O O O Mo O O Y", "tags": "01110001101101101001010101101101101111000100010111111011000110001001110122111111122221211221121121211211112212212122222112221121222221112211212111111111111111111111111111", "positions_angstrom": [[1.367, 3.552, 9.407], [1.826, 5.524, 11.016], [6.742, 5.074, 9.903], [5.5, 4.017, 12.879], [2.68, 0.043, 7.612], [1.785, 3.06, 7.911], [7.221, 2.867, 6.296], [4.451, 1.635, 12.756], [8.973, 9.613, 11.327], [1.906, 1.447, 7.844], [6.812, 8.323, 11.567], [5.438, 7.41, 11.592], [5.672, 4.278, 8.999], [8.757, 1.968, 15.586], [5.291, 7.082, 13.148], [3.459, 10.0, 8.958], [8.7, 6.006, 15.673], [0.466, 3.497, 6.986], [2.461, 7.602, 8.938], [1.3, 3.879, 13.46], [6.526, 1.433, 5.895], [0.362, 9.526, 14.051], [8.234, 2.994, 7.648], [7.407, 9.733, 10.995], [9.153, 5.465, 6.918], [7.103, 4.265, 12.55], [7.504, 2.52, 14.701], [6.089, 9.77, 7.129], [6.652, 0.376, 11.879], [5.638, 0.6, 13.191], [8.081, 5.749, 9.236], [10.47, 9.016, 11.239], [0.986, 3.264, 11.992], [5.876, 3.805, 6.509], [0.241, 0.506, 14.731], [0.104, 7.415, 11.584], [5.786, 6.13, 10.684], [1.942, 3.926, 10.839], [10.291, 7.312, 8.231], [7.688, 7.738, 7.706], [4.943, 3.433, 7.82], [8.795, 0.245, 17.89], [8.811, 6.591, 8.039], [9.366, 3.856, 6.766], [3.839, 0.305, 6.464], [4.126, 8.257, 11.05], [5.399, 0.698, 6.861], [3.48, 3.451, 11.106], [0.758, 5.456, 13.439], [7.627, 5.685, 13.037], [1.539, 8.76, 14.855], [1.318, 6.497, 12.205], [7.834, 4.902, 16.489], [5.242, 8.067, 8.919], [7.328, 4.025, 10.973], [0.515, 3.143, 14.655], [3.756, 8.474, 9.49], [8.5, 3.417, 5.376], [6.584, 8.789, 8.296], [5.056, 9.736, 13.753], [2.466, 7.32, 12.868], [1.533, 9.385, 7.316], [3.312, 3.668, 7.609], [7.314, 9.8, 9.345], [6.457, 1.338, 14.427], [0.505, 9.265, 9.708], [5.182, 1.82, 8.051], [10.367, 1.882, 15.446], [7.982, 3.096, 13.282], [4.127, 3.212, 12.597], [1.046, 8.33, 8.494], [0.711, 9.784, 12.471], [8.45, 9.634, 23.977], [4.952, 0.57, 25.504], [7.304, 8.831, 17.0], [10.149, 2.623, 21.479], [2.923, 1.371, 19.652], [2.983, 7.849, 21.429], [8.577, 4.208, 21.748], [2.962, 9.153, 19.85], [1.395, 5.246, 20.194], [10.197, 5.502, 23.695], [1.445, 4.383, 23.981], [3.2, 0.246, 23.692], [3.198, 5.493, 23.686], [2.596, 6.026, 15.493], [10.2, 0.251, 23.684], [4.915, 4.136, 21.812], [9.142, 2.233, 18.429], [6.7, 6.969, 25.077], [1.448, 0.568, 25.505], [10.297, 6.434, 19.855], [6.791, 3.193, 21.339], [1.445, 3.01, 25.455], [0.34, 2.046, 16.998], [8.261, 6.807, 21.279], [4.944, 3.012, 25.459], [8.581, 5.39, 19.71], [3.197, 2.968, 23.499], [1.443, 5.02, 17.942], [6.558, 7.947, 21.252], [8.447, 5.822, 25.511], [5.397, 9.549, 21.768], [1.511, 1.55, 21.725], [1.349, 9.292, 21.834], [7.508, 2.043, 19.589], [10.198, 8.225, 23.498], [6.698, 8.223, 23.494], [4.724, 5.451, 20.109], [10.199, 6.972, 25.083], [4.949, 5.82, 25.5], [4.27, 5.572, 17.929], [10.2, 2.975, 23.497], [4.827, 6.85, 21.654], [3.2, 6.967, 25.074], [3.199, 8.219, 23.49], [10.2, 1.718, 25.079], [6.7, 0.25, 23.687], [6.7, 1.716, 25.082], [3.379, 2.535, 21.304], [2.026, 7.703, 17.299], [8.45, 0.568, 25.505], [1.449, 9.633, 23.976], [3.199, 1.716, 25.083], [10.034, 7.846, 21.429], [1.303, 4.073, 21.813], [8.448, 8.264, 25.45], [1.373, 0.12, 20.268], [4.948, 8.261, 25.448], [8.451, 3.01, 25.452], [4.948, 4.378, 23.98], [6.7, 5.498, 23.689], [8.449, 4.385, 23.982], [8.302, 1.646, 21.88], [10.041, 9.092, 19.798], [1.439, 10.256, 18.221], [1.451, 8.262, 25.449], [4.95, 9.632, 23.976], [5.345, 1.688, 21.218], [6.996, 0.33, 21.04], [1.451, 5.821, 25.506], [10.063, 3.799, 19.732], [6.694, 2.971, 23.502], [1.32, 6.757, 21.744], [2.957, 6.507, 19.921], [6.28, 7.462, 17.53], [3.19, 3.976, 19.915], [7.028, 3.778, 15.619], [10.258, 1.315, 19.85], [4.617, 8.391, 17.823], [8.14, 7.153, 18.518], [6.648, 4.661, 19.94], [3.259, 3.386, 16.501], [6.63, 5.645, 17.283], [8.643, 4.195, 17.736], [8.89, 9.024, 18.318], [7.219, 9.375, 19.681], [0.342, 7.025, 15.564], [8.318, 9.353, 21.913], [5.671, 7.388, 15.777], [3.757, 8.1, 14.366], [2.916, 5.058, 16.951], [7.386, 7.406, 14.115], [2.926, 3.72, 13.62], [9.982, 8.417, 17.118], [3.404, 10.317, 16.702], [2.912, 9.051, 17.917], [5.839, 7.101, 19.429], [9.589, 8.488, 14.261], [2.479, 1.61, 17.534]]}, "run_times": ["melt and quench of 2 cells with the learned potential PET-MAD, 64 runs (170 atoms): 2,051 to 5,493 s each on 4 vCPUs (AMD EPYC, Intel Xeon).", "r²SCAN relaxation, 128 runs (170 atoms): 131 to 1,350 s each on 16 vCPUs (AMD EPYC, Intel Xeon).", "HSE06 single point, 4 runs (170 atoms): 487 to 845 s each on 16 vCPUs (AMD EPYC, Intel Xeon)."]}